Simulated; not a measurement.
{"formula": "Rb3PaPu2Se6", "space_group": "C2/m", "property": "Bader charges", "method": {"name": "r²SCAN+rVV10, with Bader's analysis of the density", "program": "our DFT code", "known_error": "In our tests on over 100 crystals, our DFT code's and VASP's mean charges of an element differed by 0.01 e in the median, and by about 0.3 e at most, in perchlorates, where our DFT code's match a calculation with all the electrons."}, "notes": ["A Bader charge is not an oxidation state: in a salt it's usually smaller, and in an alloy it also counts how the atoms share the space.", "Our own script averages the atoms' charges, and gives any maximum of the density on a bond between two like atoms of a non-metal or metalloid to those atoms.", "Electrons between the atoms, as in an electride, count as an atom's unless the density has a maximum there.", "The values leave out spin–orbit coupling.", "The remaining notes are on the crystal's structure and ground state.", "Few compounds of Pa have been made, so a missing competing phase is likelier than usual.", "A partly filled 5f shell has several states in r²SCAN, and a calculation can end in one that is up to 0.1 eV per atom above the lowest, with another gap and another ranking of the magnetic orders.", "The ground state's moments on protactinium and plutonium are the spins alone, without the orbital moments that spin–orbit coupling brings. The real moments on protactinium and plutonium, and their order, may be quite different, or they may vanish.", "r²SCAN+rVV10 can give a metal moments that are too large, or that the real one lacks, and can choose the wrong order."], "caution": "The crystal's structure or ground state is in some doubt; see the notes after the results.", "values": {"mean_charges_e": {"Rb": 0.79, "Pa": 2.08, "Pu": 1.63, "Se": -1.28}, "mean_basin_volumes_Å3": {"Rb": 28.6, "Pa": 22.1, "Pu": 22.9, "Se": 38.1}}, "structure": {"cell": {"a": 7.466, "b": 13.005, "c": 8.264, "beta": 107.68}, "sites": [["Rb", "2a", 0, 0, 0], ["Rb", "4g", 0, 0.3307, 0], ["Pa", "2d", 0, 0.5, 0.5], ["Pu", "4h", 0, 0.1664, 0.5], ["Se", "4i", 0.2419, 0, 0.7009], ["Se", "8j", 0.2287, 0.3379, 0.7008]], "relaxed_in": "r²SCAN+rVV10", "starting_structure": "a calculated one from the Alexandria database"}, "ground_state": {"method": "r²SCAN+rVV10", "program": "our DFT code", "energy_above_hull_meV_per_atom": 0, "magnetic_order": "ferromagnetic", "kind_of_order_is_decided_in_this_method": false}, "notes_on_the_results": {"notes": ["The remaining notes are on the crystal's structure and ground state.", "The magnetic order is undecided, since the states that were compared may fill their orbitals differently.", "The ground state's Fermi level lies less than 0.1 eV above a gap of about 0.3 eV, with 1 electron between them for every 12 atoms. r²SCAN puts the filled 5f levels of protactinium and plutonium too high and the empty ones too low, which can close a gap, and then makes its magnetic order unreliable."]}, "run_times": {"this_property": ["Our DFT code, r²SCAN+rVV10 single point with Bader charges (12 atoms, 240 k-points, spin-polarised): 13 min on 16 vCPUs (Intel Xeon)."]}}